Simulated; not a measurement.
{"defect": "a regular O atom, as a place where a carrier may trap itself", "place": "1.0 Å into the amorphous SiO₂ from interface 1, the Si face, (0001), of 4H-SiC under SiO₂", "stack": "SiO₂ on the polar faces of 4H-SiC", "series": ["regular sites of one stack as traps, in a stack of SiO₂ on the polar faces of 4H-SiC"], "model": "The clean cell has 282 atoms and is 11.1 × 11.1 Å in the plane. It repeats 15 Å of 4H-SiC and 11 Å of amorphous SiO₂, with no vacuum. In the plane the 4H-SiC has r²SCAN's lattice constant (a = 3.078 Å). The film is one small, fully bonded network of about 2.2 g/cm³, which stands in for the glass. Interface 1 has 11 Si–O bonds to the film, with one C adatom on three Si. Interface 2 has eight C–Si and three C–O bonds to the film. The cell is one of 48 networks that were annealed by switching bonds under a model of springs, with eight H atoms on chosen sorts of site. The learned potential PET-MAD relaxed the lowest, and r²SCAN chose among eight for a low energy, a clean gap, a small field in the channel and a usual density. The cell was aged until 47 anneals and pushes with PET-MAD proposed nothing that r²SCAN put 0.01 eV lower. r²SCAN then relaxed its atoms and its period. A real interface has many local structures, and this is only one.", "method": "Plane-wave PAW DFT in our DFT code, with waves that fade out about a cutoff of 510 eV and end at 561, the one k-point (¼, ¼, ¼) and 0.01 eV of Gaussian smearing. The meta-GGA r²SCAN and the screened hybrid HSE06 each relaxed all the atoms, at a fixed lattice. The learned potential PET-MAD, which knows no charge, relaxed 40 starts near this site and proposed 10 forms. Rough neutral single points, and then the relaxed states' orbitals, suggested which charges could be stable with the Fermi level between about -1.6 and 4.7 eV on HSE06's scale below. No charge past ±4 was tried, nor past ±2 in a cell that differs from the clean one only by an O atom or an added H. r²SCAN relaxed the likeliest forms, and some that were built by rule, with the charge +1 or 0. In each charge that it held, it also relaxed any new form among the lowest two that another learned potential found from those forms and 32 or more distortions. That search had two rounds, whose starts and forms are counted together, repeats included. The second had more and other distortions, and handed up to twice as many forms to r²SCAN. HSE06 relaxed the lowest of them and further starts, with the charge +1 or 0. Each charge's lowest state was then solved again, in every functional, with a free spin and a search for lower electronic states. A charge counts only if it stays at the defect. Its periodic images are removed by this study's own solution of Komsa and Pasquarello's model, with a Gaussian charge and a fitted dipole between layers of calculated permittivity, lined up at the far atoms. As a check, HSE06 relaxed each state again in a cell of twice the area, without that search. A layer's band edges are calculated apart, in the same functional on a k-mesh, and lined up by the potential at its inner atoms. They are the bulk material's, and lack a thin layer's confinement, though a monolayer's are those of the lone sheet. A crystal's have r²SCAN's shift from spin–orbit coupling, which nothing else has, and a glass's lie in the tails of its bands. No energy has vibrations or temperature.", "known_errors": "Against 10 measured levels of dangling bonds at Si and SiC under SiO₂, HSE06 was 0.58 eV off on average (28% of the gap). That failed our check, as it did no better between like cases than predicting no change. On Si its +1/0 levels were on average 0.31 eV too low (28%), and its 0/−1 levels 0.13 eV too high (12%). On SiC those of a C adatom over a second-layer C, which may not be the measured centre, were 2.01 eV too high (62%). On the hollow site, which was tried afterwards, its +1/0 level was 0.43 eV too low (13%), and its 0/−1 level 0.92 eV too high (28%). Against 46 measured levels of main-group defects in bulk crystals, placed in the middle of such stacks' channels, HSE06 gave a value for 43, and was 0.13 eV off on average (7% of the gap). That missed our marks, but beat predicting no change between like cases. Against 24 measured levels of transition metals placed likewise, HSE06 was 0.18 eV off on average (13% of the gap). That passed our check. Against 9 measured levels in insulators, which are less surely assigned, HSE06 gave a value for 7, and was 0.54 eV off on average (8% of the insulator's calculated gap), mostly too low. That missed our marks, but beat predicting no change between like cases. Against 36 measured valence offsets at insulators, HSE06 was 0.73 eV off on average (36% of their size), mostly too low. That missed our marks, but beat predicting no change between like cases. HSE06's isotropic hyperfine couplings were a median of 22% from 9 measured ones. That missed our marks, but beat predicting no change between like cases. This stack's HSE06 barrier for holes from 4H-SiC into amorphous SiO₂, at its (0001) face, is 0.64 eV (23%) under the median of 4 laboratories' measurements, which span 1.1 eV. This stack's HSE06 barrier for electrons from the valence edge of 4H-SiC into amorphous SiO₂, at its (0001) face, is 0.72 eV (12%) under one laboratory's measurement. A 4×4 k-mesh moved r²SCAN's formation energies of seven defects by up to 0.03 eV (about 1%) in a stack on Si that is 12 Å wide, and a Si vacancy's by 0.18 eV (about 5%) in one of 11 Å. The search for forms had one round unless the method says two, and it can miss a lower one, above all in a glass. After one round, a harder search put some charge over 0.1 eV lower in r²SCAN in 18 of 70 random defects, by 0.55 eV on average (19% of those formation energies) and up to 1.3. After two, a third round did so in 8 of 50 others, by 0.47 eV on average (23% of those formation energies) and up to 1.0. A state with fewer than two unpaired electrons had our DFT code's light search for lower electronic states, and its standard one lowered none of 180 such states. In 139 defects, VASP's r²SCAN levels on the same structures differed by 0.02 eV on average (0.8% of the first layer's HSE06 gap).", "notes": ["The clean stack has this site as it stands, so the formation energies are only those of charging or reshaping it.", "None of the other charges that were tried gave HSE06 a deep level in that range. This cell can't show a shallow level.", "The defect may have further levels in its own layer's wider gap, since a charge whose orbital lies in the bands of 4H-SiC can't be kept on it here."], "conventions": "Edges, levels and orbitals count from each functional's own valence edge of 4H-SiC, where that layer comes nearest to the defect. A formation energy has the Fermi level there. Atoms keep their numbers in the clean stack. The near atoms' places count from the defect's centre, with z across the layers. Each is at its periodic image nearest that, so a bond may cross the cell's edge. An IAO charge is an atom's charge in our DFT code's intrinsic atomic orbitals.", "the_site_in_the_clean_stack_in_HSE06": {"atoms": [{"atom": "O279", "bonds_angstrom": ["Si 1.665", "Si 1.686"], "bond_angles_degrees": [119.9], "iao_charge": -0.89}]}, "band_edges_eV": {"HSE06": {"4H-SiC": {"valence": 0.0, "conduction": 3.13}, "amorphous SiO₂": {"valence": -2.22, "conduction": 5.25}}, "HISS": {"4H-SiC": {"valence": 0.0, "conduction": 3.67}, "amorphous SiO₂": {"valence": -2.59, "conduction": 5.95}}, "TASK": {"4H-SiC": {"valence": 0.0, "conduction": 2.96}, "amorphous SiO₂": {"valence": -2.06, "conduction": 6.44}}, "r²SCAN": {"4H-SiC": {"valence": 0.0, "conduction": 2.6}, "amorphous SiO₂": {"valence": -1.8, "conduction": 4.56}}, "G₀W₀ from HSE06, in the bulk crystal, on HSE06's scale, with no like correction to the defect's levels": {"known_error": "G₀W₀'s edges aren't shown to be better than the hybrids'. It has no vertex terms or vibrations, its gap of Si is 1.41 eV, or 26% over the 1.12 measured at room temperature, and a start from r²SCAN made seven crystals' gaps 6 to 15% narrower.", "4H-SiC": {"valence": -0.68, "conduction": 3.01}}}, "lowest held charges as the Fermi level rises through the gap of 4H-SiC": {"HSE06": ["0"], "HISS": ["0"], "TASK": ["0"], "r²SCAN": ["0"]}, "charge_states": [{"charge": "0", "formation_energy_eV": {"HSE06": 0.0, "HISS": 0.0, "r²SCAN": 0.0}, "in_HSE06": {"net_spin_moment_mu_B": 0, "atoms": [{"atom": "O279", "bonds_angstrom": {"Si219": 1.665, "Si166": 1.686}, "bond_angles_degrees": [119.9], "iao_charge": -0.89, "iao_charge_in_the_clean_stack": -0.89}], "largest_move_of_a_host_atom_angstrom": {"within 5 Å": 0.01, "beyond": 0.0}, "included_correction_for_periodic_images_eV": 0.0, "near_atoms_angstrom": {"O279": [0.0, 0.0, 0.0], "Si219": [1.1, -1.11, 0.56], "Si166": [-0.2, 0.22, -1.66], "H191": [-1.13, 0.11, 1.43], "O238": [2.52, -0.63, -0.06], "O225": [0.67, -2.53, -0.13], "O190": [-1.51, -0.11, 2.29], "O267": [1.22, -1.25, 2.16], "C151": [1.05, -0.98, -2.39], "C159": [-1.94, -0.2, -2.22], "C152": [0.14, 1.97, -2.24], "O226": [1.56, 2.83, 0.0], "O234": [-2.36, -2.23, -0.09], "Si167": [2.74, -0.51, -1.69], "Si172": [0.62, -2.7, -1.77], "Si168": [1.82, 2.54, -1.61], "Si180": [-2.37, -1.97, -1.72]}}, "change of HSE06's formation energy in a cell of twice the area, eV": 0.0, "higher_forms_without_the_electronic_search": {"r²SCAN": [{"eV_higher": 0.05, "net_spin_moment_mu_B": 0}]}}], "charges_tried_and_not_held": {"HSE06": {"+1": "a hole lay in the stack's own filled states, wholly or in part"}, "r²SCAN": {"+1": "a hole lay in the stack's own filled states, wholly or in part"}}, "run_times": ["r²SCAN relaxation in our DFT code, 4 runs (282 atoms): 48 to 119 s each on 16 vCPUs (AMD EPYC).", "search of the defect's forms with the learned potential PET-MAD, 2 runs (282 atoms): 220 to 526 s each on 16 vCPUs (AMD EPYC).", "r²SCAN single point with a search for lower states in our DFT code, 2 runs (282 atoms): 83 to 100 s each on 16 vCPUs (AMD EPYC).", "r²SCAN rough single points on the proposed forms in our DFT code, 3 runs (282 atoms): 50 to 125 s each on 16 vCPUs (AMD EPYC, AMD EPYC 9755, Intel Xeon 6975P-C).", "relaxations with a learned potential, and not DFT, 2 runs (282 atoms): 8 to 14 s each on one shared H100.", "r²SCAN relaxation in our DFT code (282 atoms): 11 s on one H100.", "HSE06 relaxation in our DFT code, 3 runs (282 atoms): 191 to 706 s each on 16 vCPUs (AMD EPYC).", "HSE06 single point with a search for lower states in our DFT code, 2 runs (282 atoms): 29 to 41 s each on one H200.", "HISS single point with a search for lower states in our DFT code, 2 runs (282 atoms): 53 s each on one H200.", "TASK single point with a search for lower states in our DFT code, 2 runs (282 atoms): 84 to 87 s each on 16 vCPUs (AMD EPYC).", "HSE06 relaxation in our DFT code, 2 runs (564 atoms): 24 to 32 s each on one H200."]}